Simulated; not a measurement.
{"formula": "CaMgSi2O6", "space_group": "C2/c", "property": "point defect", "of": {"defect": "N on O's site", "site": ["O", "8f", 0.1494, 0.0174, 0.0028]}, "method": {"name": "DD-RSH-CAM supercell at one k-point, with the atoms held where r²SCAN left them after a search in PBEsol, and corrected for its size", "program": "VASP 6.6.1, with our DFT code for the band gap and the permittivities, and pydefect 0.10.1 for the correction", "known_error": "Four deep acceptors' levels were 0.4 to 1.2 eV deeper than measured."}, "notes": ["The remaining notes are on the crystal's structure and ground state.", "The gap in r²SCAN is typically 20 to 30% too narrow, by our tests."], "caution": "Some of these results are doubtful; see the notes after them.", "structure": {"cell": {"a": 9.759, "b": 8.907, "c": 5.26, "beta": 105.98}, "sites": [["Ca", "4e", 0, 0.1993, 0.25], ["Mg", "4e", 0, 0.5913, 0.25], ["Si", "8f", 0.2136, 0.0935, 0.7691], ["O", "8f", 0.1157, 0.4123, 0.1425], ["O", "8f", 0.1382, 0.2505, 0.6798], ["O", "8f", 0.1494, 0.0174, 0.0028]], "relaxed_in": "r²SCAN", "starting_structure": "a measured one from the Crystallography Open Database"}, "values": {"host_band_gap_eV": 9.24, "stable_charges": null, "transition_levels": [{"charges": "+3/+2", "above_valence_band_eV": 1.46, "below_conduction_band_eV": 7.78}, {"charges": "+2/0", "above_valence_band_eV": null, "below_conduction_band_eV": null}, {"charges": "0/-1", "above_valence_band_eV": 3.78, "below_conduction_band_eV": 5.46}]}, "ground_state": {"method": "r²SCAN", "program": "our DFT code", "energy_above_hull_meV_per_atom": 0, "magnetic_order": "none"}, "notes_on_the_results": {"notes": ["Charges from +3 to −1 were calculated, in a supercell of 80 atoms whose images lie 9.8 Å apart. There, at one mean-value k-point, away from Γ, VASP relaxed 18 defect structures with PBEsol, and then, with r²SCAN, the best at each charge that the defect held. A relaxation stops, often at its first step in the second functional, once it is predicted to gain under 4 meV more in the first or 8 meV in the second, and that gain is counted. One that runs out of steps may have up to 50 meV left. The size correction (after Kumagai and Oba) uses a static permittivity of 7.3 to 9.5 by axis. Of three sites it is on the one that is lowest at a charge of −1, by 1.34 and 1.39 eV in PBEsol. Its other charges were started only there, and on another site its levels may differ.", "VASP then ran DD-RSH-CAM on five of the defect's structures and on the perfect cell, with the atoms held. Those are the states that were stable in r²SCAN or might become so, and the hybrid hasn't tested any other charge. The valence-band top is the perfect cell's highest level, moved by r²SCAN's step from its k-point to the true top, and the gap of 9.2 eV is DD-RSH-CAM's by our DFT code. DD-RSH-CAM's share of exact exchange falls from 100% at short range to 35% at long range, which is the inverse of the crystal's electronic permittivity, and is half way between at 0.3 Å.", "At a charge of +1 it was run only without spin, between two states that have spin. So a lower state there may have been missed, and the level that skips it isn't settled.", "As the Fermi level rises through the gap, the defect's charge seems to go from +3 to +2, then 0, then −1. (+3/+2) lies 1.46 eV above the valence-band top and 7.78 eV below the conduction-band bottom. (+2/0) isn't settled, and came out 2.74 eV above the valence-band top and 6.50 eV below the conduction-band bottom. It takes more than one electron at once, but there the charge +1 lies 0.07 eV higher, so near that a negative U isn't shown. (0/−1) lies 3.78 eV above the valence-band top and 5.46 eV below the conduction-band bottom.", "Counting from the valence-band top, the study from r²SCAN's energies, in HSE06's gap of 7.0 eV, has (+3/+2) at 0.41 eV; (+2/+1) at 0.79 eV; (+1/0) at 1.06 eV; (0/−1) at 2.22 eV. That puts (+3/+2) 6.60 eV, (+2/+1) 6.21 eV, (+1/0) 5.95 eV and (0/−1) 4.79 eV below HSE06's conduction-band bottom.", "At a charge of −1, it has 2 Si at 1.67 Å and 2 Ca at 2.47 Å, where O had 2 Si at 1.68 Å and 1 Ca at 2.56 Å. At a charge of 0, with one unpaired electron and 78% of the atoms' spin on one N, it has 2 Si at 1.74 Å and 1 Ca at 2.59 Å, where O had 2 Si at 1.68 Å and 1 Ca at 2.74 Å. At a charge of +2, with one unpaired electron and 94% of the atoms' spin on one O and one N, it has 1 O at 1.32 Å and 2 Si at 1.73 to 1.79 Å, where O had 2 Si at 1.68 Å, and one Si atom has moved 1.3 Å off its site. At a charge of +3, it has 1 O at 1.24 Å and 2 Si at 1.82 Å, where O had 2 Si at 1.68 Å, and lies 0.5 Å off the site, and one O atom has moved 1.6 Å towards the defect's site.", "At a charge of +3, DD-RSH-CAM leaves a force of 3.2 eV/Å, net of any in the perfect cell, on an atom, so that state might gain up to some tenths of an eV by relaxing.", "No charge more positive than +3 was calculated, though it may reach one, so a level may be missing. Only the nearest neighbours are listed, so longer bonds may be left out.", "In the study in r²SCAN, the last hole at a charge of +3 is bound hardly more deeply, if at all, than one that traps itself in the perfect crystal, which gains 0.91 eV with its self-interaction avoided. So it may belong or pass to the host, and that charge may not be stable. In our tests on nine oxides of Zn, Cd or main-group metals, DD-RSH-CAM's gap was always wider than the measured one, by 0.7 eV on average. So this gap may be too wide, and levels may lie nearer one edge or both than is given.", "The remaining notes are on the crystal's structure and ground state.", "Learned potentials relaxed some other structures of this formula and put them higher, and DFT didn't calculate them, so one may still be lower."]}, "run_times": {"this_property": ["Our DFT code, r²SCAN DFPT permittivity and Born charges with their ground state (20 atoms, 45 k-points, further k-points of its own for the field's response): 10 s on 16 vCPUs (AMD EPYC).", "Our DFT code, RPA@r²SCAN dielectric matrix at one q-point with its ground state (20 atoms, 2 k-points, 917 empty bands, 150 eV screening cutoff): 17 s on 16 vCPUs (AMD EPYC).", "Our DFT code, DD-RSH-CAM single point (20 atoms, 30 k-points): 45 s on 16 vCPUs (AMD EPYC).", "Our DFT code, r²SCAN single point (20 atoms, 45 k-points): 6 s on 4 vCPUs (AMD EPYC).", "Our DFT code, HSE06 single point (20 atoms, 30 k-points): 35 s on 16 vCPUs (AMD EPYC).", "Our DFT code, r²SCAN single point with band energies (20 atoms, 90 k-points, bands at 4 k-points): 21 s on 4 vCPUs (AMD EPYC).", "Our DFT code, r²SCAN DFPT Γ-point phonons, permittivity and Born charges with their ground state (20 atoms, 45 k-points, further k-points of its own for the field's response): 82 s on 16 vCPUs (Intel Xeon).", "pydefect, finite-size charge corrections, 23 runs: 2 to 4 s each on 4 vCPUs (AMD EPYC), summing to 68 s.", "Its runs, timed or not, include those on the perfect crystal, and the semilocal search for the defect's structures."]}}